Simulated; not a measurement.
{"series": "O in place of the N on the dangling bonds in a stack of Si₂N₂O on Si(001)", "what_changes": "the site", "about": "These values are gathered from the members' own records, and the series may have further members that aren't given here. A pair of members is compared in the methods that have both. The methods disagree on it if two put it in opposite orders, each by more than any stated margin, and it's otherwise too close to tell if one is within that margin. Signs are counted likewise. A percentage is null where the mean size is within the margin. Agreement between methods doesn't show that they're right.", "quantities": [{"quantity": "the energy that passivation takes up, in eV, with atoms exchanged with their elements and the Fermi level at mid-gap in Si", "methods_and_checks": ["Plane-wave PAW DFT, with waves that fade out about a cutoff of 510 eV and end at 561, the one k-point (¼, ¼, ¼) and 0.01 eV of Gaussian smearing. The meta-GGA r²SCAN and the screened hybrid HSE06 each relaxed all the atoms, at a fixed lattice. The learned potential PET-MAD proposed the forms. Each defect is in its lowest held charge, and a group such as OH is whole unless a note says otherwise. A layer's band edges are calculated apart, in the same functional on a k-mesh, and lined up by the potential at its inner atoms. They are the bulk material's, and lack a thin layer's confinement, though a monolayer's are those of the lone sheet. A crystal's have r²SCAN's shift from spin–orbit coupling, which nothing else has, and a glass's lie in the tails of its bands. Against 10 measured activation energies of H₂'s reaction with dangling bonds and of the H's loss, with zero-point terms, HSE06 was 0.35 eV off on average (16% of their size). That missed our marks, but beat predicting no change between like cases. The others' mean misses were: HISS 0.36 eV (17%), r²SCAN 0.39 eV (18%). At the Si and Ge of a channel, its barriers counted from H₂ in the gas were on average 0.33 eV too low (21%), and its energies to free an H atom 0.48 eV too high (18%). Some of the measured barriers count from H₂ dissolved in the oxide, which could move that first error by 0.1 eV (6%) either way. Those are all in Si, SiGe, SiC or SiO₂, and no other material's, passivant's or step's energy was checked. r²SCAN's anharmonic X–H stretches were on average 2.6% from 12 measured ones, some of them on free surfaces. That failed our check, as it did no better between like cases than predicting no change. Against 10 measured levels of dangling bonds at Si and SiC under SiO₂, HSE06 was 0.58 eV off on average (28% of the gap). That failed our check, as it did no better between like cases than predicting no change. On Si its +1/0 levels were on average 0.31 eV too low (28%), and its 0/−1 levels 0.13 eV too high (12%). On SiC those of a C adatom over a second-layer C, which may not be the measured centre, were 2.01 eV too high (62%). Against 46 measured levels of main-group defects in bulk crystals, placed in the middle of such stacks' channels, HSE06 gave a value for 43, and was 0.13 eV off on average (7% of the gap). That missed our marks, but beat predicting no change between like cases. Against 24 measured levels of transition metals placed likewise, HSE06 was 0.18 eV off on average (13% of the gap). That passed our check. Against 9 measured levels in insulators, which are less surely assigned, HSE06 gave a value for 7, and was 0.54 eV off on average (8% of the insulator's calculated gap), mostly too low. That missed our marks, but beat predicting no change between like cases. Against 36 measured valence offsets at insulators, HSE06 was 0.73 eV off on average (36% of their size), mostly too low. That missed our marks, but beat predicting no change between like cases. HSE06's isotropic hyperfine couplings were a median of 22% from 9 measured ones. That missed our marks, but beat predicting no change between like cases."], "members": [{"member": "a dangling bond on N, backed by two Si, at H170, 4.6 Å into the amorphous Si₂N₂O from interface 1, Si(001) under Si₂N₂O", "note": "At mid-gap HSE06 has the charge −1 when bare, and 0 with the passivant.", "HSE06": -4.09, "HISS": -4.3, "r²SCAN": -3.94}, {"member": "a dangling bond on N, backed by two Si, at H172, 3.2 Å into the amorphous Si₂N₂O from interface 2, Si(001) under Si₂N₂O", "note": "At mid-gap HSE06 has the charge −1 when bare, and 0 with the passivant.", "HSE06": -4.59, "HISS": -4.84, "r²SCAN": -4.41}, {"member": "a dangling bond on N, backed by two Si, at H174, 0.4 Å into the amorphous Si₂N₂O from interface 1, Si(001) under Si₂N₂O", "note": "At mid-gap HSE06 has the charge +1 when bare, and 0 with the passivant. Bare: In HSE06's charge 0 every held start rebonded, so that the defect left the site at which it was made, or spread into the glass. A level to a charge that stayed includes that rearrangement, which needn't be undone when the carrier returns. Bare: In r²SCAN charge −1 lies 0.29 eV lower, by its relaxation alone, once the defect has moved to a site nearby, which isn't counted here. With the passivant: In HSE06's charge +2 and +1 every held start rebonded, so that the defect left the site at which it was made, or spread into the glass. A level to a charge that stayed includes that rearrangement, which needn't be undone when the carrier returns.", "HSE06": -3.19, "HISS": -3.29, "r²SCAN": -3.16}], "agreement": {"margin": 0.05, "all methods": {"on_each_member's_sign": {"agree": 3, "disagree": 0}, "on_each_pair's_order": {"agree": 3, "disagree": 0}}, "HISS against HSE06": {"on_each_member's_sign": {"agree": 3, "disagree": 0}, "on_each_pair's_order": {"agree": 3, "disagree": 0}, "mean_difference": -0.187, "mean_absolute_difference_as_percent_of_the_mean_size": 4.7, "mean_absolute_difference_in_changes_between_members_as_percent_of_their_mean_size": 10.7}, "r²SCAN against HSE06": {"on_each_member's_sign": {"agree": 3, "disagree": 0}, "on_each_pair's_order": {"agree": 3, "disagree": 0}, "mean_difference": 0.12, "mean_absolute_difference_as_percent_of_the_mean_size": 3.0, "mean_absolute_difference_in_changes_between_members_as_percent_of_their_mean_size": 10.7}}}]}